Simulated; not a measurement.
{"material": "amorphous HfO₂ on GaN", "family": "amorphous insulators on GaN and silicon carbide", "design": {"channel": "GaN", "host": "Hf", "guest": null, "share": 0.5, "nitrogen": 0}, "what": "one periodic stack of amorphous HfO₂ and GaN(0001), with two interfaces", "formula": "Ga120Hf35H18N120O79", "method": "Quenched from the melt with the learned potential PET-MAD, and partly relaxed in r²SCAN with the channel's inner planes held. The barriers use this stack's line-up, HSE06 edges for the channel, and dielectric-dependent PBE0 edges for the vibrating glass. The channel is two mirrored halves, whose backs are capped with hydrogen and face each other across a gap.", "check_against_measurements": {"summary": "Barriers for holes were compared with 18 photoemission values from three groups, mostly of simple oxides on GaN. A change of insulator within one group's values was 0.63 eV off, against 1.03 eV for predicting no change, but among the metal oxides alone it was hardly better than predicting no change. Barriers for electrons failed the same check (1.6 eV off, no better than no change), and oxynitrides, the interface's own dipole and the other properties are unchecked.", "properties": {"barrier for holes": {"bar": "missed, with an error in a change of 0.63 eV, where 0.5 was allowed and predicting no change gives 1.03", "least_change_taken_as_resolved": "0.65 eV"}}, "failed": {"barrier for electrons": "an error in a change of 1.63 eV, against a bar of 0.50 and 1.60 for predicting no change"}}, "caveats": ["The hybrid's gaps of these glasses can miss those of real films by about 2 eV either way. Silica's is 9.9 eV against a measured 8.9 (Afanas'ev and Stesmans, 2000), and MgO's barriers on GaN are 2.3 eV for holes and 0.1 for electrons, against a measured 1.2 and 2.8 (Supardan and colleagues, 2019)."], "caution": "Some of these results are doubtful; see the notes after them.", "against_photoemission": "In this design's mean, the barrier for holes is 0.26 eV above the median of 2 series of measurements (whose values span 1.3 eV).", "quench_ps": 13.8, "barriers_ev": {"electrons": 2.285, "holes": 0.796}, "r2scan_gap_at_one_k_point_ev": 2.41, "largest_force_left_ev_angstrom": 0.1, "structure_from_learned_potential": {"lattice_angstrom": [[9.567, 5.524, 0.0], [-9.567, 5.524, 0.0], [0.0, 0.0, 44.923]], "sites_fractional": [["Ga", 0.0053, 0.4999, 0.6249], ["Ga", 0.1705, 0.8319, 0.6241], ["Ga", 0.0056, 0.9968, 0.6253], ["Ga", 0.1671, 0.3298, 0.6238], ["Ga", 0.3372, 0.6687, 0.6243], ["Ga", 0.3365, 0.1619, 0.6255], ["Ga", 0.5022, 0.4995, 0.6169], ["Ga", 0.6711, 0.8334, 0.6254], ["Ga", 0.5051, 0.0003, 0.6255], ["Ga", 0.6754, 0.3345, 0.6255], ["Ga", 0.8383, 0.6667, 0.6243], ["Ga", 0.8389, 0.1669, 0.6252], ["N", 0.1693, 0.6656, 0.6099], ["N", 0.3396, 0.9995, 0.6101], ["N", 0.1719, 0.1645, 0.6108], ["N", 0.3343, 0.4978, 0.6096], ["N", 0.5054, 0.8343, 0.6108], ["N", 0.5043, 0.3317, 0.6116], ["N", 0.6689, 0.667, 0.6098], ["N", 0.8393, 0.9995, 0.611], ["N", 0.672, 0.1673, 0.6106], ["N", 0.8378, 0.5001, 0.6106], ["N", 0.0034, 0.8327, 0.6097], ["N", 0.0023, 0.3323, 0.6097], ["Ga", 0.1664, 0.6665, 0.5668], ["Ga", 0.3343, 0.9995, 0.5669], ["Ga", 0.1671, 0.1658, 0.5671], ["Ga", 0.3316, 0.4998, 0.5658], ["Ga", 0.5009, 0.834, 0.5672], ["Ga", 0.5005, 0.3309, 0.5664], ["Ga", 0.6688, 0.669, 0.5659], ["Ga", 0.8346, 0.0005, 0.5673], ["Ga", 0.6675, 0.1663, 0.5672], ["Ga", 0.8342, 0.4999, 0.5671], ["Ga", 0.0009, 0.8338, 0.5667], ["Ga", 0.9995, 0.333, 0.5667], ["N", 0.0, 0.5, 0.5525], ["N", 0.1667, 0.8333, 0.5525], ["N", 0.0, 0.0, 0.5525], ["N", 0.1667, 0.3333, 0.5525], ["N", 0.3333, 0.6667, 0.5525], ["N", 0.3333, 0.1667, 0.5525], ["N", 0.5, 0.5, 0.5525], ["N", 0.6667, 0.8333, 0.5525], ["N", 0.5, 0.0, 0.5525], ["N", 0.6667, 0.3333, 0.5525], ["N", 0.8333, 0.6667, 0.5525], ["N", 0.8333, 0.1667, 0.5525], ["Ga", 0.0, 0.5, 0.5089], ["Ga", 0.1667, 0.8333, 0.5089], ["Ga", 0.0, 0.0, 0.5089], ["Ga", 0.1667, 0.3333, 0.5089], ["Ga", 0.3333, 0.6667, 0.5089], ["Ga", 0.3333, 0.1667, 0.5089], ["Ga", 0.5, 0.5, 0.5089], ["Ga", 0.6667, 0.8333, 0.5089], ["Ga", 0.5, 0.0, 0.5089], ["Ga", 0.6667, 0.3333, 0.5089], ["Ga", 0.8333, 0.6667, 0.5089], ["Ga", 0.8333, 0.1667, 0.5089], ["N", 0.1667, 0.6667, 0.4947], ["N", 0.3333, 1.0, 0.4947], ["N", 0.1667, 0.1667, 0.4947], ["N", 0.3333, 0.5, 0.4947], ["N", 0.5, 0.8333, 0.4947], ["N", 0.5, 0.3333, 0.4947], ["N", 0.6667, 0.6667, 0.4947], ["N", 0.8333, 1.0, 0.4947], ["N", 0.6667, 0.1667, 0.4947], ["N", 0.8333, 0.5, 0.4947], ["N", 0.0, 0.8333, 0.4947], ["N", 1.0, 0.3333, 0.4947], ["Ga", 0.1667, 0.6667, 0.4511], ["Ga", 0.3333, 1.0, 0.4511], ["Ga", 0.1667, 0.1667, 0.4511], ["Ga", 0.3333, 0.5, 0.4511], ["Ga", 0.5, 0.8333, 0.4511], ["Ga", 0.5, 0.3333, 0.4511], ["Ga", 0.6667, 0.6667, 0.4511], ["Ga", 0.8333, 1.0, 0.4511], ["Ga", 0.6667, 0.1667, 0.4511], ["Ga", 0.8333, 0.5, 0.4511], ["Ga", 0.0, 0.8333, 0.4511], ["Ga", 1.0, 0.3333, 0.4511], ["N", 0.0, 0.5, 0.4369], ["N", 0.1667, 0.8333, 0.4369], ["N", 0.0, 0.0, 0.4369], ["N", 0.1667, 0.3333, 0.4369], ["N", 0.3333, 0.6667, 0.4369], ["N", 0.3333, 0.1667, 0.4369], ["N", 0.5, 0.5, 0.4369], ["N", 0.6667, 0.8333, 0.4369], ["N", 0.5, 0.0, 0.4369], ["N", 0.6667, 0.3333, 0.4369], ["N", 0.8333, 0.6667, 0.4369], ["N", 0.8333, 0.1667, 0.4369], ["Ga", 0.0, 0.5, 0.3933], ["Ga", 0.1667, 0.8333, 0.3933], ["Ga", 0.0, 0.0, 0.3933], ["Ga", 0.1667, 0.3333, 0.3933], ["Ga", 0.3333, 0.6667, 0.3933], ["Ga", 0.3333, 0.1667, 0.3933], ["Ga", 0.5, 0.5, 0.3933], ["Ga", 0.6667, 0.8333, 0.3933], ["Ga", 0.5, 0.0, 0.3933], ["Ga", 0.6667, 0.3333, 0.3933], ["Ga", 0.8333, 0.6667, 0.3933], ["Ga", 0.8333, 0.1667, 0.3933], ["N", 0.1667, 0.6667, 0.3791], ["N", 0.3333, 1.0, 0.3791], ["N", 0.1667, 0.1667, 0.3791], ["N", 0.3333, 0.5, 0.3791], ["N", 0.5, 0.8333, 0.3791], ["N", 0.5, 0.3333, 0.3791], ["N", 0.6667, 0.6667, 0.3791], ["N", 0.8333, 1.0, 0.3791], ["N", 0.6667, 0.1667, 0.3791], ["N", 0.8333, 0.5, 0.3791], ["N", 0.0, 0.8333, 0.3791], ["N", 1.0, 0.3333, 0.3791], ["H", 0.3333, 1.0, 0.3564], ["H", 0.1667, 0.1667, 0.3564], ["H", 0.3333, 0.5, 0.3564], ["H", 0.5, 0.8333, 0.3564], ["H", 0.6667, 0.6667, 0.3564], ["H", 0.6667, 0.1667, 0.3564], ["H", 0.8333, 0.5, 0.3564], ["H", 0.0, 0.8333, 0.3564], ["H", 1.0, 0.3333, 0.3564], ["Ga", 0.9966, 0.5057, 0.999], ["Ga", 0.158, 0.8315, 0.9968], ["Ga", 0.9944, 0.9996, 0.0015], ["Ga", 0.1699, 0.3334, 0.0035], ["Ga", 0.3293, 0.6641, 0.9958], ["Ga", 0.3298, 0.164, 0.0015], ["Ga", 0.4976, 0.4986, 0.0019], ["Ga", 0.6595, 0.8285, 0.0039], ["Ga", 0.4988, 0.0015, 0.9993], ["Ga", 0.6629, 0.3322, 0.9987], ["Ga", 0.8308, 0.6669, 0.0], ["Ga", 0.8285, 0.1641, 0.0012], ["N", 0.1646, 0.6685, 0.0121], ["N", 0.3281, 0.9942, 0.0131], ["N", 0.1646, 0.1648, 0.0158], ["N", 0.3333, 0.5042, 0.0149], ["N", 0.4912, 0.8313, 0.0138], ["N", 0.4966, 0.331, 0.0147], ["N", 0.6653, 0.664, 0.0155], ["N", 0.8275, 0.9985, 0.0154], ["N", 0.6644, 0.1673, 0.0146], ["N", 0.8294, 0.4989, 0.0135], ["N", 0.9958, 0.832, 0.0144], ["N", 0.9982, 0.336, 0.0126], ["Ga", 0.1672, 0.6676, 0.0565], ["Ga", 0.3323, 0.9982, 0.0571], ["Ga", 0.1668, 0.1661, 0.0587], ["Ga", 0.3341, 0.5021, 0.058], ["Ga", 0.4973, 0.8328, 0.0575], ["Ga", 0.4999, 0.3329, 0.0579], ["Ga", 0.6672, 0.666, 0.0585], ["Ga", 0.8332, 0.0002, 0.0586], ["Ga", 0.666, 0.1668, 0.0578], ["Ga", 0.8327, 0.4996, 0.0574], ["Ga", 0.0001, 0.8328, 0.0576], ["Ga", 0.9994, 0.3342, 0.0575], ["N", 0.0, 0.5, 0.0721], ["N", 0.1667, 0.8333, 0.0721], ["N", 0.0, 0.0, 0.0721], ["N", 0.1667, 0.3333, 0.0721], ["N", 0.3333, 0.6667, 0.0721], ["N", 0.3333, 0.1667, 0.0721], ["N", 0.5, 0.5, 0.0721], ["N", 0.6667, 0.8333, 0.0721], ["N", 0.5, 0.0, 0.0721], ["N", 0.6667, 0.3333, 0.0721], ["N", 0.8333, 0.6667, 0.0721], ["N", 0.8333, 0.1667, 0.0721], ["Ga", 0.0, 0.5, 0.1156], ["Ga", 0.1667, 0.8333, 0.1156], ["Ga", 0.0, 0.0, 0.1156], ["Ga", 0.1667, 0.3333, 0.1156], ["Ga", 0.3333, 0.6667, 0.1156], ["Ga", 0.3333, 0.1667, 0.1156], ["Ga", 0.5, 0.5, 0.1156], ["Ga", 0.6667, 0.8333, 0.1156], ["Ga", 0.5, 0.0, 0.1156], ["Ga", 0.6667, 0.3333, 0.1156], ["Ga", 0.8333, 0.6667, 0.1156], ["Ga", 0.8333, 0.1667, 0.1156], ["N", 0.1667, 0.6667, 0.1299], ["N", 0.3333, 1.0, 0.1299], ["N", 0.1667, 0.1667, 0.1299], ["N", 0.3333, 0.5, 0.1299], ["N", 0.5, 0.8333, 0.1299], ["N", 0.5, 0.3333, 0.1299], ["N", 0.6667, 0.6667, 0.1299], ["N", 0.8333, 1.0, 0.1299], ["N", 0.6667, 0.1667, 0.1299], ["N", 0.8333, 0.5, 0.1299], ["N", 0.0, 0.8333, 0.1299], ["N", 1.0, 0.3333, 0.1299], ["Ga", 0.1667, 0.6667, 0.1734], ["Ga", 0.3333, 1.0, 0.1734], ["Ga", 0.1667, 0.1667, 0.1734], ["Ga", 0.3333, 0.5, 0.1734], ["Ga", 0.5, 0.8333, 0.1734], ["Ga", 0.5, 0.3333, 0.1734], ["Ga", 0.6667, 0.6667, 0.1734], ["Ga", 0.8333, 1.0, 0.1734], ["Ga", 0.6667, 0.1667, 0.1734], ["Ga", 0.8333, 0.5, 0.1734], ["Ga", 0.0, 0.8333, 0.1734], ["Ga", 1.0, 0.3333, 0.1734], ["N", 0.0, 0.5, 0.1877], ["N", 0.1667, 0.8333, 0.1877], ["N", 0.0, 0.0, 0.1877], ["N", 0.1667, 0.3333, 0.1877], ["N", 0.3333, 0.6667, 0.1877], ["N", 0.3333, 0.1667, 0.1877], ["N", 0.5, 0.5, 0.1877], ["N", 0.6667, 0.8333, 0.1877], ["N", 0.5, 0.0, 0.1877], ["N", 0.6667, 0.3333, 0.1877], ["N", 0.8333, 0.6667, 0.1877], ["N", 0.8333, 0.1667, 0.1877], ["Ga", 0.0, 0.5, 0.2313], ["Ga", 0.1667, 0.8333, 0.2313], ["Ga", 0.0, 0.0, 0.2313], ["Ga", 0.1667, 0.3333, 0.2313], ["Ga", 0.3333, 0.6667, 0.2313], ["Ga", 0.3333, 0.1667, 0.2313], ["Ga", 0.5, 0.5, 0.2313], ["Ga", 0.6667, 0.8333, 0.2313], ["Ga", 0.5, 0.0, 0.2313], ["Ga", 0.6667, 0.3333, 0.2313], ["Ga", 0.8333, 0.6667, 0.2313], ["Ga", 0.8333, 0.1667, 0.2313], ["N", 0.1667, 0.6667, 0.2455], ["N", 0.3333, 1.0, 0.2455], ["N", 0.1667, 0.1667, 0.2455], ["N", 0.3333, 0.5, 0.2455], ["N", 0.5, 0.8333, 0.2455], ["N", 0.5, 0.3333, 0.2455], ["N", 0.6667, 0.6667, 0.2455], ["N", 0.8333, 1.0, 0.2455], ["N", 0.6667, 0.1667, 0.2455], ["N", 0.8333, 0.5, 0.2455], ["N", 0.0, 0.8333, 0.2455], ["N", 1.0, 0.3333, 0.2455], ["H", 0.3333, 1.0, 0.2682], ["H", 0.1667, 0.1667, 0.2682], ["H", 0.3333, 0.5, 0.2682], ["H", 0.5, 0.8333, 0.2682], ["H", 0.6667, 0.6667, 0.2682], ["H", 0.6667, 0.1667, 0.2682], ["H", 0.8333, 0.5, 0.2682], ["H", 0.0, 0.8333, 0.2682], ["H", 1.0, 0.3333, 0.2682], ["O", 0.1777, 0.1564, 0.7167], ["O", 0.5703, 0.4523, 0.8615], ["Hf", 0.4184, 0.9035, 0.7495], ["O", 0.7447, 0.6932, 0.8452], ["Hf", 0.1007, 0.2671, 0.8764], ["O", 0.0023, 0.5428, 0.7738], ["O", 0.7891, 0.6558, 0.9009], ["Hf", 0.8583, 0.7703, 0.8061], ["O", 0.175, 0.8491, 0.664], ["O", 0.8286, 0.6445, 0.7707], ["Hf", 0.0154, 0.3434, 0.9432], ["O", 0.011, 0.8713, 0.8455], ["O", 0.7619, 0.8712, 0.916], ["O", 0.9197, 0.6099, 0.8278], ["Hf", 0.9501, 0.4495, 0.8144], ["O", 0.4054, 0.7184, 0.7676], ["O", 0.2323, 0.0922, 0.8516], ["O", 0.2269, 0.4116, 0.7658], ["O", 0.1779, 0.3377, 0.9623], ["Hf", 0.5123, 0.6085, 0.8581], ["Hf", 0.8316, 0.8065, 0.6933], ["O", 0.9283, 0.0654, 0.8678], ["O", 0.4873, 0.5881, 0.9083], ["O", 0.193, 0.4498, 0.9093], ["Hf", 0.3299, 0.3304, 0.7404], ["O", 0.4814, 0.2042, 0.8306], ["Hf", 0.2677, 0.3943, 0.8096], ["O", 0.1148, 0.8251, 0.9559], ["O", 0.5087, 0.4984, 0.7601], ["Hf", 0.1989, 0.509, 0.6902], ["O", 0.308, 0.3741, 0.8609], ["O", 0.8665, 0.4745, 0.8958], ["O", 0.3825, 0.6873, 0.8689], ["O", 0.3551, 0.9101, 0.8553], ["Hf", 0.6768, 0.4724, 0.7471], ["O", 0.9882, 0.5051, 0.9553], ["Hf", 0.85, 0.8608, 0.8765], ["O", 0.023, 0.8696, 0.9044], ["O", 0.1657, 0.6105, 0.723], ["Hf", 0.1301, 0.0556, 0.8119], ["O", 0.6846, 0.1739, 0.7125], ["O", 0.6921, 0.8478, 0.6665], ["O", 0.1476, 0.7165, 0.901], ["Hf", 0.7844, 0.2655, 0.8799], ["O", 0.0009, 0.0147, 0.9616], ["Hf", 0.6716, 0.9804, 0.937], ["O", 0.8403, 0.4981, 0.7215], ["Hf", 0.6229, 0.1978, 0.8068], ["O", 0.6493, 0.8281, 0.8612], ["Hf", 0.5284, 0.913, 0.8697], ["O", 0.8465, 0.1629, 0.667], ["Hf", 0.0222, 0.7226, 0.7529], ["O", 0.8447, 0.2473, 0.7976], ["O", 0.5205, 0.0364, 0.7796], ["O", 0.9416, 0.2648, 0.905], ["Hf", 0.7771, 0.5343, 0.8619], ["O", 0.5834, 0.2259, 0.8906], ["O", 0.3081, 0.6434, 0.9552], ["Hf", 0.9656, 0.6623, 0.9266], ["O", 0.4992, 0.509, 0.9609], ["O", 0.3501, 0.1476, 0.6668], ["Hf", 0.023, 0.1693, 0.6939], ["O", 0.6785, 0.0842, 0.8413], ["O", 0.6956, 0.6788, 0.7226], ["O", 0.8374, 0.1641, 0.9591], ["O", 0.9589, 0.3158, 0.8512], ["O", 0.534, 0.0191, 0.6665], ["Hf", 0.1416, 0.0219, 0.9353], ["Hf", 0.1865, 0.9806, 0.6927], ["O", 0.1553, 0.4993, 0.8115], ["O", 0.6869, 0.0691, 0.898], ["O", 0.6401, 0.3198, 0.9585], ["O", 0.0965, 0.22, 0.8277], ["O", 0.3227, 0.1438, 0.9601], ["O", 0.5317, 0.0307, 0.958], ["O", 0.4424, 0.3186, 0.914], ["Hf", 0.6769, 0.9956, 0.6925], ["O", 0.5622, 0.8689, 0.7264], ["Hf", 0.4226, 0.2484, 0.8685], ["O", 0.4481, 0.5602, 0.8174], ["Hf", 0.6629, 0.6744, 0.9355], ["O", 0.3318, 0.6507, 0.6639], ["O", 0.0223, 0.9995, 0.6677], ["Hf", 0.3408, 0.4051, 0.9302], ["O", 0.6393, 0.811, 0.9632], ["O", 0.0147, 0.833, 0.7169], ["O", 0.9194, 0.9874, 0.8068], ["O", 0.0083, 0.4828, 0.6658], ["Hf", 0.1994, 0.58, 0.7653], ["Hf", 0.4972, 0.1813, 0.9332], ["O", 0.0053, 0.3247, 0.7127], ["O", 0.7579, 0.3579, 0.8416], ["Hf", 0.5182, 0.1794, 0.6929], ["Hf", 0.8721, 0.1223, 0.8261], ["O", 0.5041, 0.3122, 0.7228], ["O", 0.223, 0.7926, 0.7648], ["O", 0.6726, 0.3547, 0.7792], ["O", 0.2675, 0.2206, 0.7867], ["O", 0.6995, 0.7823, 0.7863], ["O", 0.825, 0.6785, 0.6637], ["O", 0.6822, 0.3269, 0.6669], ["O", 0.1628, 0.1955, 0.9115], ["O", 0.1525, 0.322, 0.6644], ["Hf", 0.3013, 0.6711, 0.9111], ["Hf", 0.8564, 0.363, 0.6955], ["O", 0.0549, 0.8752, 0.7847], ["O", 0.3603, 0.0052, 0.7172], ["O", 0.4812, 0.8551, 0.9137], ["O", 0.8186, 0.6572, 0.9581], ["Hf", 0.19, 0.9035, 0.8723], ["Hf", 0.5751, 0.7054, 0.7541], ["O", 0.3078, 0.0414, 0.9045], ["O", 0.8511, 0.9984, 0.7111], ["O", 0.3269, 0.462, 0.7122]]}, "structure_after_r2scan": {"lattice_angstrom": [[9.567, 5.524, 0.0], [-9.567, 5.524, 0.0], [0.0, 0.0, 44.923]], "sites_fractional": [["Ga", 0.0055, 0.5001, 0.6251], ["Ga", 0.1701, 0.8322, 0.6244], ["Ga", 0.0051, 0.9972, 0.6254], ["Ga", 0.1668, 0.3299, 0.6238], ["Ga", 0.337, 0.6688, 0.6244], ["Ga", 0.3362, 0.1622, 0.6256], ["Ga", 0.502, 0.5, 0.6177], ["Ga", 0.6708, 0.8338, 0.6254], ["Ga", 0.5047, 0.0005, 0.6256], ["Ga", 0.6749, 0.3343, 0.6255], ["Ga", 0.8381, 0.6671, 0.6245], ["Ga", 0.8385, 0.1671, 0.6253], ["N", 0.1693, 0.6661, 0.61], ["N", 0.3393, 0.9999, 0.6102], ["N", 0.1717, 0.1646, 0.6108], ["N", 0.3341, 0.4978, 0.6097], ["N", 0.5053, 0.8346, 0.6107], ["N", 0.5042, 0.3322, 0.6116], ["N", 0.6687, 0.6672, 0.61], ["N", 0.8391, 0.9999, 0.6109], ["N", 0.6717, 0.1674, 0.6105], ["N", 0.8379, 0.5004, 0.6107], ["N", 0.0033, 0.8331, 0.6098], ["N", 0.0021, 0.3325, 0.6097], ["Ga", 0.1663, 0.6666, 0.567], ["Ga", 0.3343, 0.9995, 0.5671], ["Ga", 0.167, 0.1658, 0.5672], ["Ga", 0.3317, 0.4998, 0.5661], ["Ga", 0.5009, 0.8342, 0.5673], ["Ga", 0.5005, 0.3311, 0.5666], ["Ga", 0.6687, 0.6689, 0.5662], ["Ga", 0.8346, 0.0006, 0.5674], ["Ga", 0.6674, 0.1663, 0.5673], ["Ga", 0.8344, 0.5001, 0.5673], ["Ga", 0.0009, 0.8339, 0.5669], ["Ga", 0.9994, 0.3331, 0.5669], ["N", 0.0, 0.5, 0.5525], ["N", 0.1667, 0.8333, 0.5525], ["N", 0.0, 0.0, 0.5525], ["N", 0.1667, 0.3333, 0.5525], ["N", 0.3333, 0.6667, 0.5525], ["N", 0.3333, 0.1667, 0.5525], ["N", 0.5, 0.5, 0.5525], ["N", 0.6667, 0.8333, 0.5525], ["N", 0.5, 0.0, 0.5525], ["N", 0.6667, 0.3333, 0.5525], ["N", 0.8333, 0.6667, 0.5525], ["N", 0.8333, 0.1667, 0.5525], ["Ga", 0.0, 0.5, 0.5089], ["Ga", 0.1667, 0.8333, 0.5089], ["Ga", 0.0, 0.0, 0.5089], ["Ga", 0.1667, 0.3333, 0.5089], ["Ga", 0.3333, 0.6667, 0.5089], ["Ga", 0.3333, 0.1667, 0.5089], ["Ga", 0.5, 0.5, 0.5089], ["Ga", 0.6667, 0.8333, 0.5089], ["Ga", 0.5, 0.0, 0.5089], ["Ga", 0.6667, 0.3333, 0.5089], ["Ga", 0.8333, 0.6667, 0.5089], ["Ga", 0.8333, 0.1667, 0.5089], ["N", 0.1667, 0.6667, 0.4947], ["N", 0.3333, 1.0, 0.4947], ["N", 0.1667, 0.1667, 0.4947], ["N", 0.3333, 0.5, 0.4947], ["N", 0.5, 0.8333, 0.4947], ["N", 0.5, 0.3333, 0.4947], ["N", 0.6667, 0.6667, 0.4947], ["N", 0.8333, 1.0, 0.4947], ["N", 0.6667, 0.1667, 0.4947], ["N", 0.8333, 0.5, 0.4947], ["N", 0.0, 0.8333, 0.4947], ["N", 1.0, 0.3333, 0.4947], ["Ga", 0.1667, 0.6667, 0.4511], ["Ga", 0.3333, 1.0, 0.4511], ["Ga", 0.1667, 0.1667, 0.4511], ["Ga", 0.3333, 0.5, 0.4511], ["Ga", 0.5, 0.8333, 0.4511], ["Ga", 0.5, 0.3333, 0.4511], ["Ga", 0.6667, 0.6667, 0.4511], ["Ga", 0.8333, 1.0, 0.4511], ["Ga", 0.6667, 0.1667, 0.4511], ["Ga", 0.8333, 0.5, 0.4511], ["Ga", 0.0, 0.8333, 0.4511], ["Ga", 1.0, 0.3333, 0.4511], ["N", 0.0, 0.5, 0.4369], ["N", 0.1667, 0.8333, 0.4369], ["N", 0.0, 0.0, 0.4369], ["N", 0.1667, 0.3333, 0.4369], ["N", 0.3333, 0.6667, 0.4369], ["N", 0.3333, 0.1667, 0.4369], ["N", 0.5, 0.5, 0.4369], ["N", 0.6667, 0.8333, 0.4369], ["N", 0.5, 0.0, 0.4369], ["N", 0.6667, 0.3333, 0.4369], ["N", 0.8333, 0.6667, 0.4369], ["N", 0.8333, 0.1667, 0.4369], ["Ga", 0.0, 0.5, 0.3933], ["Ga", 0.1667, 0.8333, 0.3933], ["Ga", 0.0, 0.0, 0.3933], ["Ga", 0.1667, 0.3333, 0.3933], ["Ga", 0.3333, 0.6667, 0.3933], ["Ga", 0.3333, 0.1667, 0.3933], ["Ga", 0.5, 0.5, 0.3933], ["Ga", 0.6667, 0.8333, 0.3933], ["Ga", 0.5, 0.0, 0.3933], ["Ga", 0.6667, 0.3333, 0.3933], ["Ga", 0.8333, 0.6667, 0.3933], ["Ga", 0.8333, 0.1667, 0.3933], ["N", 0.1667, 0.6667, 0.3791], ["N", 0.3333, 1.0, 0.3791], ["N", 0.1667, 0.1667, 0.3791], ["N", 0.3333, 0.5, 0.3791], ["N", 0.5, 0.8333, 0.3791], ["N", 0.5, 0.3333, 0.3791], ["N", 0.6667, 0.6667, 0.3791], ["N", 0.8333, 1.0, 0.3791], ["N", 0.6667, 0.1667, 0.3791], ["N", 0.8333, 0.5, 0.3791], ["N", 0.0, 0.8333, 0.3791], ["N", 1.0, 0.3333, 0.3791], ["H", 0.3333, 1.0, 0.3564], ["H", 0.1667, 0.1667, 0.3564], ["H", 0.3333, 0.5, 0.3564], ["H", 0.5, 0.8333, 0.3564], ["H", 0.6667, 0.6667, 0.3564], ["H", 0.6667, 0.1667, 0.3564], ["H", 0.8333, 0.5, 0.3564], ["H", 0.0, 0.8333, 0.3564], ["H", 1.0, 0.3333, 0.3564], ["Ga", 0.9963, 0.5073, 0.9987], ["Ga", 0.1576, 0.833, 0.9966], ["Ga", 0.9941, 0.0007, 0.0015], ["Ga", 0.1695, 0.3348, 0.0033], ["Ga", 0.3291, 0.6657, 0.9958], ["Ga", 0.3293, 0.1653, 0.0014], ["Ga", 0.4972, 0.5001, 0.0016], ["Ga", 0.6591, 0.83, 0.0037], ["Ga", 0.4983, 0.0031, 0.9991], ["Ga", 0.6621, 0.3334, 0.9984], ["Ga", 0.8303, 0.6683, 0.9998], ["Ga", 0.8281, 0.1657, 0.0011], ["N", 0.1642, 0.6698, 0.0122], ["N", 0.3279, 0.9958, 0.0131], ["N", 0.1644, 0.1663, 0.0158], ["N", 0.333, 0.5054, 0.0149], ["N", 0.4911, 0.8329, 0.0138], ["N", 0.4963, 0.3324, 0.0146], ["N", 0.6649, 0.6654, 0.0154], ["N", 0.8272, 0.9999, 0.0154], ["N", 0.6641, 0.1689, 0.0145], ["N", 0.8291, 0.5002, 0.0134], ["N", 0.9955, 0.8331, 0.0145], ["N", 0.998, 0.3375, 0.0127], ["Ga", 0.1671, 0.6678, 0.0563], ["Ga", 0.3322, 0.9983, 0.057], ["Ga", 0.1668, 0.1663, 0.0586], ["Ga", 0.3341, 0.5022, 0.0579], ["Ga", 0.4971, 0.833, 0.0573], ["Ga", 0.4999, 0.3331, 0.0578], ["Ga", 0.6671, 0.6662, 0.0584], ["Ga", 0.833, 0.0003, 0.0584], ["Ga", 0.6658, 0.167, 0.0576], ["Ga", 0.8326, 0.4998, 0.0572], ["Ga", 0.9999, 0.8329, 0.0575], ["Ga", 0.9994, 0.3345, 0.0574], ["N", 0.0, 0.5, 0.0721], ["N", 0.1667, 0.8333, 0.0721], ["N", 0.0, 0.0, 0.0721], ["N", 0.1667, 0.3333, 0.0721], ["N", 0.3333, 0.6667, 0.0721], ["N", 0.3333, 0.1667, 0.0721], ["N", 0.5, 0.5, 0.0721], ["N", 0.6667, 0.8333, 0.0721], ["N", 0.5, 0.0, 0.0721], ["N", 0.6667, 0.3333, 0.0721], ["N", 0.8333, 0.6667, 0.0721], ["N", 0.8333, 0.1667, 0.0721], ["Ga", 0.0, 0.5, 0.1156], ["Ga", 0.1667, 0.8333, 0.1156], ["Ga", 0.0, 0.0, 0.1156], ["Ga", 0.1667, 0.3333, 0.1156], ["Ga", 0.3333, 0.6667, 0.1156], ["Ga", 0.3333, 0.1667, 0.1156], ["Ga", 0.5, 0.5, 0.1156], ["Ga", 0.6667, 0.8333, 0.1156], ["Ga", 0.5, 0.0, 0.1156], ["Ga", 0.6667, 0.3333, 0.1156], ["Ga", 0.8333, 0.6667, 0.1156], ["Ga", 0.8333, 0.1667, 0.1156], ["N", 0.1667, 0.6667, 0.1299], ["N", 0.3333, 1.0, 0.1299], ["N", 0.1667, 0.1667, 0.1299], ["N", 0.3333, 0.5, 0.1299], ["N", 0.5, 0.8333, 0.1299], ["N", 0.5, 0.3333, 0.1299], ["N", 0.6667, 0.6667, 0.1299], ["N", 0.8333, 1.0, 0.1299], ["N", 0.6667, 0.1667, 0.1299], ["N", 0.8333, 0.5, 0.1299], ["N", 0.0, 0.8333, 0.1299], ["N", 1.0, 0.3333, 0.1299], ["Ga", 0.1667, 0.6667, 0.1734], ["Ga", 0.3333, 1.0, 0.1734], ["Ga", 0.1667, 0.1667, 0.1734], ["Ga", 0.3333, 0.5, 0.1734], ["Ga", 0.5, 0.8333, 0.1734], ["Ga", 0.5, 0.3333, 0.1734], ["Ga", 0.6667, 0.6667, 0.1734], ["Ga", 0.8333, 1.0, 0.1734], ["Ga", 0.6667, 0.1667, 0.1734], ["Ga", 0.8333, 0.5, 0.1734], ["Ga", 0.0, 0.8333, 0.1734], ["Ga", 1.0, 0.3333, 0.1734], ["N", 0.0, 0.5, 0.1877], ["N", 0.1667, 0.8333, 0.1877], ["N", 0.0, 0.0, 0.1877], ["N", 0.1667, 0.3333, 0.1877], ["N", 0.3333, 0.6667, 0.1877], ["N", 0.3333, 0.1667, 0.1877], ["N", 0.5, 0.5, 0.1877], ["N", 0.6667, 0.8333, 0.1877], ["N", 0.5, 0.0, 0.1877], ["N", 0.6667, 0.3333, 0.1877], ["N", 0.8333, 0.6667, 0.1877], ["N", 0.8333, 0.1667, 0.1877], ["Ga", 0.0, 0.5, 0.2313], ["Ga", 0.1667, 0.8333, 0.2313], ["Ga", 0.0, 0.0, 0.2313], ["Ga", 0.1667, 0.3333, 0.2313], ["Ga", 0.3333, 0.6667, 0.2313], ["Ga", 0.3333, 0.1667, 0.2313], ["Ga", 0.5, 0.5, 0.2313], ["Ga", 0.6667, 0.8333, 0.2313], ["Ga", 0.5, 0.0, 0.2313], ["Ga", 0.6667, 0.3333, 0.2313], ["Ga", 0.8333, 0.6667, 0.2313], ["Ga", 0.8333, 0.1667, 0.2313], ["N", 0.1667, 0.6667, 0.2455], ["N", 0.3333, 1.0, 0.2455], ["N", 0.1667, 0.1667, 0.2455], ["N", 0.3333, 0.5, 0.2455], ["N", 0.5, 0.8333, 0.2455], ["N", 0.5, 0.3333, 0.2455], ["N", 0.6667, 0.6667, 0.2455], ["N", 0.8333, 1.0, 0.2455], ["N", 0.6667, 0.1667, 0.2455], ["N", 0.8333, 0.5, 0.2455], ["N", 0.0, 0.8333, 0.2455], ["N", 1.0, 0.3333, 0.2455], ["H", 0.3333, 1.0, 0.2682], ["H", 0.1667, 0.1667, 0.2682], ["H", 0.3333, 0.5, 0.2682], ["H", 0.5, 0.8333, 0.2682], ["H", 0.6667, 0.6667, 0.2682], ["H", 0.6667, 0.1667, 0.2682], ["H", 0.8333, 0.5, 0.2682], ["H", 0.0, 0.8333, 0.2682], ["H", 1.0, 0.3333, 0.2682], ["O", 0.1775, 0.1566, 0.7168], ["O", 0.5673, 0.4562, 0.862], ["Hf", 0.4171, 0.9046, 0.7496], ["O", 0.7412, 0.6952, 0.8449], ["Hf", 0.0964, 0.2682, 0.8762], ["O", 0.0012, 0.5474, 0.7737], ["O", 0.7868, 0.6588, 0.9007], ["Hf", 0.8539, 0.7705, 0.8059], ["O", 0.1739, 0.8497, 0.6641], ["O", 0.8266, 0.6471, 0.7702], ["Hf", 0.0139, 0.3454, 0.9429], ["O", 0.0083, 0.8708, 0.8457], ["O", 0.7577, 0.8724, 0.9154], ["O", 0.9138, 0.6103, 0.8272], ["Hf", 0.945, 0.4497, 0.8138], ["O", 0.4055, 0.7228, 0.7683], ["O", 0.2287, 0.0934, 0.8519], ["O", 0.2307, 0.4178, 0.7657], ["O", 0.1764, 0.3396, 0.9621], ["Hf", 0.5105, 0.6125, 0.8576], ["Hf", 0.8307, 0.8065, 0.6936], ["O", 0.9255, 0.0675, 0.868], ["O", 0.485, 0.5911, 0.908], ["O", 0.1909, 0.4526, 0.9091], ["Hf", 0.3299, 0.331, 0.7407], ["O", 0.4786, 0.2113, 0.8303], ["Hf", 0.2639, 0.3943, 0.8096], ["O", 0.1145, 0.8276, 0.9559], ["O", 0.5083, 0.4979, 0.7604], ["Hf", 0.2004, 0.5081, 0.6903], ["O", 0.304, 0.3753, 0.8607], ["O", 0.8646, 0.4782, 0.8956], ["O", 0.3804, 0.691, 0.8688], ["O", 0.3529, 0.9136, 0.8556], ["Hf", 0.6763, 0.4731, 0.7474], ["O", 0.987, 0.5067, 0.9555], ["Hf", 0.8474, 0.8632, 0.8762], ["O", 0.0202, 0.8725, 0.9046], ["O", 0.1715, 0.6094, 0.7235], ["Hf", 0.1256, 0.0566, 0.8125], ["O", 0.6839, 0.1735, 0.7123], ["O", 0.6915, 0.8483, 0.6664], ["O", 0.1458, 0.7194, 0.9011], ["Hf", 0.7819, 0.2694, 0.8799], ["O", 0.9996, 0.0164, 0.9617], ["Hf", 0.6704, 0.9825, 0.9367], ["O", 0.8355, 0.4943, 0.7211], ["Hf", 0.6186, 0.1993, 0.8071], ["O", 0.6476, 0.8328, 0.8607], ["Hf", 0.5264, 0.9166, 0.8698], ["O", 0.8461, 0.1636, 0.6669], ["Hf", 0.0216, 0.7281, 0.7536], ["O", 0.8406, 0.2478, 0.7976], ["O", 0.5157, 0.0397, 0.7794], ["O", 0.9394, 0.2684, 0.9049], ["Hf", 0.7733, 0.5363, 0.8617], ["O", 0.5804, 0.2292, 0.8903], ["O", 0.3066, 0.6442, 0.9552], ["Hf", 0.9632, 0.6653, 0.9262], ["O", 0.4981, 0.5109, 0.9607], ["O", 0.3505, 0.1493, 0.6668], ["Hf", 0.0236, 0.1693, 0.6942], ["O", 0.6743, 0.0874, 0.8414], ["O", 0.693, 0.6789, 0.7224], ["O", 0.836, 0.1668, 0.9591], ["O", 0.9543, 0.3161, 0.8511], ["O", 0.5332, 0.0185, 0.6664], ["Hf", 0.1404, 0.0254, 0.9351], ["Hf", 0.1863, 0.9811, 0.693], ["O", 0.1499, 0.4973, 0.8114], ["O", 0.6847, 0.0739, 0.8983], ["O", 0.6388, 0.3212, 0.9583], ["O", 0.0916, 0.2202, 0.8275], ["O", 0.3214, 0.1467, 0.9601], ["O", 0.5296, 0.0322, 0.9579], ["O", 0.4393, 0.3202, 0.914], ["Hf", 0.6758, 0.9953, 0.6926], ["O", 0.5606, 0.8699, 0.7263], ["Hf", 0.419, 0.2521, 0.8684], ["O", 0.4434, 0.5618, 0.8173], ["Hf", 0.661, 0.6766, 0.935], ["O", 0.3321, 0.65, 0.6638], ["O", 0.0225, 0.0013, 0.6675], ["Hf", 0.3394, 0.4085, 0.9299], ["O", 0.6383, 0.813, 0.9631], ["O", 0.014, 0.8345, 0.7169], ["O", 0.9134, 0.9856, 0.8079], ["O", 0.0085, 0.4828, 0.6659], ["Hf", 0.1993, 0.5841, 0.7663], ["Hf", 0.4948, 0.1828, 0.9328], ["O", 0.006, 0.3252, 0.7126], ["O", 0.7543, 0.3598, 0.8415], ["Hf", 0.5175, 0.1804, 0.6932], ["Hf", 0.8676, 0.1234, 0.8262], ["O", 0.5033, 0.3116, 0.7232], ["O", 0.222, 0.7957, 0.7647], ["O", 0.6762, 0.3592, 0.7799], ["O", 0.262, 0.2204, 0.7867], ["O", 0.6953, 0.7816, 0.7858], ["O", 0.8256, 0.6797, 0.6639], ["O", 0.6809, 0.326, 0.6667], ["O", 0.1598, 0.1981, 0.9115], ["O", 0.152, 0.3205, 0.6643], ["Hf", 0.2995, 0.6737, 0.911], ["Hf", 0.8556, 0.3616, 0.6955], ["O", 0.0521, 0.8774, 0.7851], ["O", 0.3601, 0.0053, 0.7168], ["O", 0.4797, 0.8575, 0.9137], ["O", 0.8175, 0.6607, 0.9581], ["Hf", 0.1872, 0.9052, 0.8726], ["Hf", 0.5708, 0.7042, 0.7538], ["O", 0.3055, 0.0434, 0.9047], ["O", 0.8507, 0.999, 0.7109], ["O", 0.3294, 0.46, 0.7115]]}, "definitions": "The barrier for holes is the channel's valence edge less the insulator's, and that for electrons is the insulator's conduction edge less the channel's. By our own rule, the glass's valence edge passes over one filled level for every 20 anions, which in oxides usually puts it 0.2 to 0.7 eV under the highest, and with nitrogen can put it further. Its conduction edge passes over up to as many empty levels that are spread over fewer than ten atoms.", "notes_on_the_results": {"known_limit": "Against 12 measured cases on GaN and SiC, ten of this method's conduction edges were within about 0.8 eV, as often high as low. MgO's was about 3 eV too low, and that of an oxide of Al and Ti 1.5 eV too high. So a change in the barrier for electrons between insulators was no better than predicting none. "}, "run_times": ["r²SCAN and HSE06 on the channel's crystal (4 atoms): 11 s on 16 vCPUs (Intel Xeon).", "melt, quench and vibrations of the glass with PET-MAD, 6 runs (99 atoms): 858 to 1,550 s each on 4 vCPUs (AMD EPYC, Intel Xeon).", "r²SCAN relaxation of the glass in the DFT code, 6 runs (99 atoms): 121 to 575 s each on 16 vCPUs (AMD EPYC, Intel Xeon).", "levels of the glass in the DFT code, once with HSE06 and twice with dielectric-dependent PBE0, 6 runs (99 atoms): 457 to 883 s each on 16 vCPUs (AMD EPYC, Intel Xeon).", "melt and quench of the insulator on the channel with PET-MAD, 10 runs (282 atoms): 801 to 1,648 s each on 16 vCPUs (AMD EPYC, Intel Xeon).", "r²SCAN relaxation of the stack in the DFT code, 10 runs (372 atoms): 366 to 898 s each on 16 vCPUs (AMD EPYC, Intel Xeon)."]}